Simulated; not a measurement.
{"formula": "CsSrCu2Cl6", "space_group": "P-1", "property": "electric field gradients and quadrupole couplings", "method": {"name": "r²SCAN+U+rVV10 (U = 3 eV on Cu)", "program": "dft", "known_error": "In our tests on 74 crystals, none a known magnet or with a U, 83 quadrupole couplings lay typically 10% from the measured ones, but small ones can be far off, and in four salts with nearly degenerate d orbitals Fe's Mössbauer splittings were mostly 1.6 to 3 times too large."}, "notes": ["The gradients are for atoms at rest. Vzz is the tensor's principal value of largest size. A coupling is the size of eQVzz/h, for the isotope's tabulated quadrupole moment Q (Stone, IAEA, INDC(NDS)-0833, 2021). A site's number counts its element's sites in the structure's order.", "The gradients are those of the magnetic state, whose order, uneven filling of the orbitals or slight distortion can give a site a gradient or an asymmetry that the structure's symmetry forbids. Where it makes a site's atoms differ, the largest is given. An NQR line leaves out the hyperfine field of that order, which would split it.", "The remaining notes are on the crystal's structure and ground state.", "In our tests on five chlorides and bromides, the gap in r²SCAN with a U was up to 1.5 eV too narrow.", "r²SCAN+U+rVV10 can choose the wrong magnetic order, or give one to a crystal that really has none."], "caution": "Some of these results are doubtful; see the notes after them.", "values": {"sites": {"Cs": {"Vzz_1e21_V_per_m2": 3.12, "asymmetry": 0.89, "isotope": "133Cs", "quadrupole_coupling_size_MHz": 0.259, "highest_NQR_line_MHz": 0.051}, "Sr": {"Vzz_1e21_V_per_m2": -1.49, "asymmetry": 0.56, "isotope": "87Sr", "quadrupole_coupling_size_MHz": 11.0, "highest_NQR_line_MHz": 1.79}, "Cu1": {"Vzz_1e21_V_per_m2": -5.88, "asymmetry": 0.18, "Vzz_axis": "at 60° to its shortest bond (to Cl)", "isotope": "63Cu", "quadrupole_coupling_size_MHz": 31.3, "highest_NQR_line_MHz": 15.7}, "Cu2": {"Vzz_1e21_V_per_m2": 8.53, "asymmetry": 0.76, "Vzz_axis": "towards a neighbouring Cl", "isotope": "63Cu", "quadrupole_coupling_size_MHz": 45.4, "highest_NQR_line_MHz": 24.8}, "Cl1": {"Vzz_1e21_V_per_m2": 11.2, "asymmetry": 0.33, "isotope": "35Cl", "quadrupole_coupling_size_MHz": 22.2, "highest_NQR_line_MHz": 11.3}, "Cl2": {"Vzz_1e21_V_per_m2": 9.97, "asymmetry": 0.11, "isotope": "35Cl", "quadrupole_coupling_size_MHz": 19.7, "highest_NQR_line_MHz": 9.87}, "Cl3": {"Vzz_1e21_V_per_m2": 10.1, "asymmetry": 0.35, "isotope": "35Cl", "quadrupole_coupling_size_MHz": 20.0, "highest_NQR_line_MHz": 10.2}, "Cl4": {"Vzz_1e21_V_per_m2": 9.1, "asymmetry": 0.25, "isotope": "35Cl", "quadrupole_coupling_size_MHz": 18.0, "highest_NQR_line_MHz": 9.08}, "Cl5": {"Vzz_1e21_V_per_m2": 6.28, "asymmetry": 0.31, "isotope": "35Cl", "quadrupole_coupling_size_MHz": 12.4, "highest_NQR_line_MHz": 6.3}, "Cl6": {"Vzz_1e21_V_per_m2": -13.0, "asymmetry": 0.22, "isotope": "35Cl", "quadrupole_coupling_size_MHz": 25.6, "highest_NQR_line_MHz": 12.9}}}, "structure": {"cell": {"a": 7.663, "b": 8.57, "c": 9.062, "alpha": 98.33, "beta": 104.83, "gamma": 106.9}, "sites": [["Cs", "2i", 0.2423, 0.2226, 0.3353], ["Sr", "2i", 0.2111, 0.5297, 0.8593], ["Cu", "2i", 0.2593, 0.0785, 0.8044], ["Cu", "2i", 0.2881, 0.7967, 0.4202], ["Cl", "2i", 0.0382, 0.1796, 0.6485], ["Cl", "2i", 0.1964, 0.8661, 0.9235], ["Cl", "2i", 0.2055, 0.5935, 0.1921], ["Cl", "2i", 0.2717, 0.5935, 0.5712], ["Cl", "2i", 0.3753, 0.3036, 0.016], ["Cl", "2i", 0.4271, 0.0279, 0.6389]], "relaxed_in": "r²SCAN+U+rVV10 (U = 3 eV on Cu)", "starting_structure": "a calculated one from the Alexandria database"}, "ground_state": {"method": "r²SCAN+U+rVV10", "program": "dft", "energy_above_hull_meV_per_atom": 59, "magnetic_order": "ferromagnetic", "kind_of_order_is_decided_in_this_method": false}, "notes_on_the_results": {"notes": ["By Löwdin's projections, Cu1's d orbitals hold 9.68 electrons, and dxy + dx²−y² − (dxz + dyz)/2 − dz² is −0.23, with z along the axis of Vzz; Cu2's d orbitals hold 9.62 electrons, and dxy + dx²−y² − (dxz + dyz)/2 − dz² is +0.30, with z along the axis of Vzz. These counts move charge from anions to cations, so they compare only between sites with like neighbours, and to about 0.03 electron. A positive imbalance makes Vzz more positive, but uneven p orbitals, which aren't counted, often outweigh it.", "Where the asymmetry is near 1, Vzz's sign and axis say little.", "The remaining notes are on the crystal's structure and ground state.", "The crystal's relaxation began in space group C2/c with 20 atoms in the primitive cell, and didn't keep that symmetry.", "The magnetic order is undecided, since the lowest states are too close to rank with confidence.", "The electrons with a U may settle in several states, and this is the lowest that a search found in this cell."]}, "run_times": {"this_property": ["r²SCAN+U+rVV10 single point with electric field gradients, 2 runs (80 atoms, spin-polarised): 4.8 min (30 k-points) and 14 min (60 k-points) on 32 vCPUs.", "r²SCAN+U+rVV10 single point (80 atoms, 48 k-points, spin-polarised): 16 min on 32 vCPUs (Intel Xeon).", "Together these used 18 vCPU-hours."]}}